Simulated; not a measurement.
{"formula": "Ni3(BO3)2", "space_group": "Pnnm", "property": "the electronic and static permittivities, Born charges and optical vibrations at Γ", "method": {"name": "the dielectric response, starting from the crystal as relaxed in HSEsol", "program": "our DFT code", "run_in": "HSEsol", "as_run": ["Our DFT code calculated the response to a field and the vibrations at Γ by perturbation theory in HSEsol, for the relaxed crystal, in its magnetic order and averaged over that order's domains. The force constants come from a coarser k-mesh than usual, on which soft polar vibrations come out too soft."], "by_quantity": ["birefringence: HSEsol, of the electrons alone, at long wavelengths; in size", "refractive index: HSEsol, of the electrons alone, at long wavelengths"], "in_general": "Perturbation theory gives the electronic permittivity and, except in most magnets, the Born charges. Where it can't take the ground state's functional, another stands in. Harmonic vibrations give the ions' part. Against measurements, r²SCAN's electronic permittivity was typically 5% off (HSE06's 2%), at worst 31% high or 66% low, and the top frequency 3%. Across 120 crystals, r²SCAN's static permittivity was typically 4% off below 20, and 21% above. Our DFT code gives the electrons' response and force constants. A repeat uses VASP. Our own scripts take slopes where runs give only forces or Berry phases, impose symmetry and sum rules, find the modes, and apply Gonze and Lee's formulas."}, "notes": ["Our DFT code calculated the response to a field and the vibrations at Γ by perturbation theory in HSEsol, for the relaxed crystal, in its magnetic order and averaged over that order's domains. The force constants come from a coarser k-mesh than usual, on which soft polar vibrations come out too soft."], "structure": {"cell": {"a": 4.416, "b": 5.335, "c": 8.225}, "sites": [["Ni", "2a", 0, 0, 0], ["Ni", "4f", 0, 0.5, 0.1835], ["B", "4g", 0.4567, 0.2546, 0], ["O", "4g", 0.2457, 0.6749, 0], ["O", "8h", 0.2024, 0.7007, 0.3592]], "relaxed_in": "HSEsol", "starting_structure": "a measured one from the Crystallography Open Database"}, "values": {"electronic_permittivity": 3.7, "static_permittivity": 7.2, "refractive_index": 1.924, "birefringence": 0.057, "lowest_optical_vibration_at_Γ_in_cm⁻¹": 135, "highest_vibration_at_Γ_without_the_longitudinal_shift_in_cm⁻¹": 1313, "highest_vibration_at_Γ_with_the_longitudinal_shift_in_cm⁻¹": 1438}, "notes_on_the_results": {"notes": ["Electronic permittivity ε∞, with the ions held: 3.83 along a, 3.68 along b and 3.61 along c, with a mean of 3.70. Well below the gap and above the vibrations, the mean gives a refractive index of 1.924, and the birefringence is 0.057.", "Born charges in e, as means over directions: Ni1 +1.96 (principal values +1.38, +2.03 and +2.47), Ni2 +2.16, B +2.32 (principal values +1.35, +2.37 and +3.23), O1 −1.89 (principal values −2.65, −1.75 and −1.28), O2 −1.78 (principal values −2.15, −1.71 and −1.49).", "Static permittivity, with the ions free and the cell held: 7.58 along a, 7.56 along b and 6.49 along c, with a mean of 7.21. Of the 3.51 that the ions add to the mean, 0.70 comes from the vibration at 349 cm⁻¹ (kinetic energy 48% O and 42% Ni), 0.58 from that at 384 cm⁻¹ (49% Ni and 45% O) and 0.56 from that at 336 cm⁻¹ (49% O, 36% Ni and 15% B). The lowest vibration that adds 0.1 or more is at 262 cm⁻¹ (89% Ni), and adds 0.15. The polar vibrations' mean frequency, weighted by what each adds and taken over inverse squares, is 397 cm⁻¹. That leaves out those under 250 cm⁻¹, which together add only 0.08.", "Optical vibrations at Γ, without the longitudinal shift, run from 135 to 1313 cm⁻¹, and number 63. The lowest one's kinetic energy is 58% Ni and 35% O, and the highest one's 74% B and 26% O. With the field that a long polar wave brings, the highest frequency in any direction is 1438 cm⁻¹."]}, "run_times": {"this_calculation": ["Our DFT code, HSEsol DFPT Γ-point phonons with their ground state (44 atoms, 12 k-points, spin-polarised): 3.3 h on 32 vCPUs (AMD EPYC).", "Our DFT code, HSEsol single point (44 atoms, 12 k-points, spin-polarised): 4.8 min on 16 vCPUs (AMD EPYC).", "Our DFT code, HSEsol DFPT permittivity and Born charges with their ground state (44 atoms, 12 k-points, spin-polarised): 34 min on 32 vCPUs (Intel Xeon).", "Together these used 125 vCPU-hours."]}}